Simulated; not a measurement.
{"formula": "Sc3InS", "space_group": "Pm-3m", "property": "relaxed structure and formation energy", "method": {"name": "r²SCAN", "program": "dft", "known_error": "On compounds other than oxides and halides in our tests, it missed measured formation enthalpies by 0.06 eV per atom and volumes by 1.6% on average. Its competing phases and elements may have used any of our builds. Put on one zero, their energies agreed within 0.13 meV per atom in nine of ten, but about one magnetic run in fifty ended in another state."}, "notes": ["A learned potential took the relaxation's first steps, and DFT finished it. No distortion of lower symmetry was looked for, except any that an order of spins or orbitals brings, so the crystal may be unstable against one.", "The hull is built from a list of measured and predicted phases of these elements, in the same method. Most of those were relaxed by a learned potential and then loosely by DFT, which in a few left the potential's cell as it was.", "In our tests the cohesive energies of 22 transition metals missed by 0.4 eV per atom on average, and a compound carries its elements' errors in proportion.", "The states at the Fermi level are averaged over about 0.1 eV.", "The formation energy is relative to hcp Sc (ferromagnetic in r²SCAN, unlike the real metal; the moments lower that metal by about 40 meV per Sc atom), tetragonal In and orthorhombic S₈."], "values": {"formation_energy_eV_per_atom": -1.027, "energy_above_hull_meV_per_atom": 112, "cohesive_energy_eV_per_atom": 4.51, "band_gap_eV": 0.0, "states_at_fermi_level_per_eV_per_atom": 0.49, "unenhanced_sommerfeld_coefficient_mJ_per_K2_per_mol_of_atoms": 1.15, "density_g_per_cm3": 4.22, "volume_Å3_per_atom": 22.18, "magnetic_order": "none", "dimensions_of_bonding": 3, "is_polar": false, "nearest_neighbours_Å": {"Sc–S": 2.4, "Sc–In": 3.4}, "neighbours": {"Sc": "2 S at 2.40 Å (180° apart), 8 Sc at 3.40 Å and 4 In at 3.40 Å", "In": "12 Sc at 3.40 Å [cuboctahedron]", "S": "6 Sc at 2.40 Å [SSc₆ octahedron]"}, "lowest_mixture_of_other_formulas": [{"formula": "Sc6InS4", "space_group": "Cmcm", "share_of_atoms": 0.55, "formation_energy_eV_per_atom": -1.681, "structure_is_by_analogy": true}, {"formula": "Sc2In", "space_group": "P6_3/mmc", "share_of_atoms": 0.45, "formation_energy_eV_per_atom": -0.477, "structure_is_from": "the Materials Project"}], "energy_above_that_mixture_meV_per_atom": 112}, "structure": {"cell": {"a": 4.804}, "sites": [["Sc", "3c", 0, 0.5, 0.5], ["In", "1a", 0, 0, 0], ["S", "1b", 0.5, 0.5, 0.5]], "relaxed_in": "r²SCAN", "before_relaxation": {"source": "a calculated one from the Alexandria database", "space_group": "Pm-3m", "cell": {"a": 4.817}, "sites": [["Sc", "3c", 0, 0.5, 0.5], ["In", "1a", 0, 0, 0], ["S", "1b", 0.5, 0.5, 0.5]]}}, "notes_on_the_results": {"notes": ["Another structure of this formula, one from Alexandria in space group Pnma, lies 104 meV per atom below the crystal. That structure has a formation energy of −1.132 eV per atom and 21.3 Å³ per atom, and is listed with 20 atoms in its primitive cell. On its own mesh of k-points, that structure's gap is zero in r²SCAN (a full calculation may find another magnetic order, and a gap that differs by about 1 eV).", "No lower state came from starting with parallel or opposed spins."]}, "run_times": {"relaxation_and_ground_state": ["The learned potential PET-MAD, first guess at the structure, which DFT may not use (5 atoms): 10 s on 4 vCPUs (Intel Xeon).", "r²SCAN single point, 11 runs: from 5 s (5 atoms, 500 k-points, light settings) to 17 s (10 atoms, 6×6×6 k-mesh, spin-polarised, light settings) on 4 vCPUs, summing to 1.8 min.", "r²SCAN relaxation (5 atoms, 500 k-points, 4 steps): 8 s on 4 vCPUs (AMD EPYC).", "r²SCAN single point with band energies (5 atoms, 500 k-points, bands at 85 k-points): 7 s on 4 vCPUs (AMD EPYC).", "Together these used 8.9 vCPU-minutes."]}}